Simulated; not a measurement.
{"formula": "MoBe2", "space_group": "P6_3/mmc", "property": "relaxed structure and formation energy", "method": {"name": "r²SCAN", "program": "dft", "known_error": "On alloys and other crystals with few anions or none in our tests, it missed measured formation enthalpies by 0.05 eV per atom and volumes by 1.5% on average. Its competing phases and elements may have used one too. Put on one zero, their energies agreed within 0.13 meV per atom in nine of ten, but about one magnetic run in fifty ended in another state."}, "notes": ["A learned potential took the relaxation's first steps, and DFT finished it. No distortion of lower symmetry was looked for, except any that an order of spins or orbitals brings, so the crystal may be unstable against one.", "The hull is built from a list of measured and predicted phases of these elements, in the same method. Most of those were relaxed by a learned potential and then loosely by DFT, which in a few left the potential's cell as it was.", "In our tests the cohesive energies of 22 transition metals missed by 0.4 eV per atom on average, and a compound carries its elements' errors in proportion.", "The states at the Fermi level are averaged over about 0.1 eV.", "A label such as Be1 counts that element's sites, in the structure's order.", "The formation energy is relative to bcc Mo and hcp Be."], "structure": {"cell": {"a": 4.437, "c": 7.291}, "sites": [["Mo", "4f", "1/3", "2/3", 0.0623], ["Be", "2a", 0, 0, 0], ["Be", "6h", 0.8303, 0.6606, 0.25]], "relaxed_in": "r²SCAN", "before_relaxation": {"source": "a calculated one from the Materials Project", "space_group": "P6_3/mmc", "cell": {"a": 4.442, "c": 7.289}, "sites": [["Mo", "4f", "1/3", "2/3", 0.063], ["Be", "2a", 0, 0, 0], ["Be", "6h", 0.8303, 0.6606, 0.25]]}}, "values": {"formation_energy_eV_per_atom": -0.334, "energy_above_hull_meV_per_atom": 0, "cohesive_energy_eV_per_atom": 4.74, "band_gap_eV": 0.0, "states_at_fermi_level_per_eV_per_atom": 0.31, "unenhanced_sommerfeld_coefficient_mJ_per_K2_per_mol_of_atoms": 0.74, "density_g_per_cm3": 6.09, "volume_Å3_per_atom": 10.36, "magnetic_order": "none", "dimensions_of_bonding": 3, "is_polar": false, "nearest_neighbours_Å": {"Be–Be": 2.18, "Mo–Be": 2.6}, "neighbours": {"Mo": "12 Be (6 at 2.60 and 6 at 2.61 Å) and 4 Mo (3 at 2.72 and 1 at 2.74 Å)", "Be1": "6 Be at 2.24 Å and 6 Mo at 2.60 Å [icosahedron]", "Be2": "6 Be (2 at 2.18, 2 at 2.24 and 2 at 2.26 Å) and 6 Mo (2 at 2.60 and 4 at 2.61 Å) [icosahedron]"}, "lowest_mixture_of_other_formulas": [{"formula": "MoBe3", "space_group": "Pm-3m", "share_of_atoms": 0.667, "formation_energy_eV_per_atom": -0.226, "structure_is_from": "Alexandria"}, {"formula": "MoBe", "space_group": "Cmcm", "share_of_atoms": 0.333, "formation_energy_eV_per_atom": -0.226, "structure_is_from": "Alexandria"}], "energy_above_that_mixture_meV_per_atom": -108}, "measured": ["Measured: density 6.058 g/cm³ (X-ray density)."], "notes_on_the_results": {"notes": ["Another structure of this formula, one from OQMD in space group Fd-3m, lies 2 meV per atom above the crystal, which counts as a tie, and has nearly the same volume.", "The relaxed crystal is itself among the listed phases, one from the Materials Project, and the Materials Project or the COD lists a sample in its space group.", "No lower state came from starting with parallel spins."]}, "run_times": {"relaxation_and_ground_state": ["r²SCAN single point, 5 runs (12 atoms): from 7 s (320 k-points, light settings) to 22 s (847 k-points) on 4 vCPUs, summing to 54 s.", "r²SCAN relaxation (12 atoms, 405 k-points, 6 steps): 7 s on 4 vCPUs (Intel Xeon 6975P-C).", "r²SCAN relaxation (12 atoms, 847 k-points, 5 steps): 3 s on one H100 GPU.", "r²SCAN single point with band energies (12 atoms, 486 k-points, bands at 155 k-points): 22 s on 4 vCPUs (Intel Xeon Platinum 8488C).", "Together these used 5.5 vCPU-minutes and 3 s of an H100."]}}